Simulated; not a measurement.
{"formula": "C20H10N4O4", "space_group": "Cmce", "property": "band gap", "method": {"name": "HSE06, without phonons or spin–orbit coupling, but for the values that name the coupling", "program": "dft", "known_error": ""}, "notes": ["Coordinates of k are in the reciprocal axes of the conventional cell."], "values": {"band_gap_eV": 2.51, "gap_type": "direct", "valence_top_at": "zone-boundary point k = (1, 0, 0)", "conduction_bottom_at": "zone-boundary point k = (1, 0, 0)", "least_direct_gap_eV": 2.51, "band_gap_with_spin_orbit_eV": 2.51}, "structure": {"cell": {"a": 34.457, "b": 5.598, "c": 7.746}, "sites": [["C", "8d", 0.1388, 0, 0], ["C", "8f", 0, 0.2244, 0.0912], ["C", "16g", 0.034, 0.1084, 0.044], ["C", "16g", 0.0749, 0.1792, 0.0746], ["C", "16g", 0.1588, 0.1943, 0.9335], ["C", "16g", 0.1991, 0.1849, 0.9369], ["H", "8f", 0, 0.1072, 0.66], ["H", "16g", 0.1436, 0.1536, 0.38], ["H", "16g", 0.2163, 0.1673, 0.3877], ["O", "16g", 0.0867, 0.1467, 0.6503], ["N", "8d", 0.0976, 0, 0], ["N", "8d", 0.2192, 0, 0]], "relaxed_in": "r²SCAN+rVV10", "starting_structure": "a measured one from the Crystallography Open Database"}, "ground_state": {"method": "r²SCAN+rVV10", "program": "dft", "energy_above_hull_meV_per_atom": 251, "band_gap_eV": 1.39, "magnetic_order": "none"}, "notes_on_the_results": {"notes": ["Spin–orbit coupling doesn't change the gap in r²SCAN on this structure, and so is taken not to change HSE06's.", "The remaining notes are on the crystal's structure and ground state.", "Its volume ends 6% smaller than in the measured structure from which it began. The calculation leaves out thermal and zero-point expansion."]}, "run_times": {"this_property": ["HSE06 single point with band energies (76 atoms, 15 k-points, bands at 5 k-points): 57 s on 32 vCPUs (Intel Xeon).", "r²SCAN single point, 2 runs (76 atoms): 3 s (15 k-points) and 8 s (60 k-points) on 16 vCPUs (AMD EPYC).", "r²SCAN single point with band energies, 2 runs (76 atoms, 15 k-points): 4 s (bands at 4 k-points) and 23 s (bands at 33 k-points) on 16 vCPUs.", "r²SCAN+SOC single point with band energies (76 atoms, 15 k-points, with a search for the band edges over many further k-points): 14 s on 16 vCPUs (AMD EPYC).", "Together these used 44 vCPU-minutes.", "Of these, the runs added for a study of the band edges with spin–orbit coupling (methods run: r²SCAN, r²SCAN+SOC) used 14 vCPU-minutes.", "A calculation may also rest on runs that weren't added for it."]}}